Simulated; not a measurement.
{"formula": "Sr6TeSe2S3", "space_group": "C2/m", "property": "electric field gradients and quadrupole couplings", "method": {"name": "r²SCAN+rVV10", "program": "dft", "known_error": "In our tests on 74 crystals, 83 quadrupole couplings of various elements lay typically 10% from the measured ones, and within 25% four times in five, though small ones can be far off."}, "notes": ["The gradients are for atoms at rest. Vzz is the tensor's principal value of largest size. A coupling is the size of eQVzz/h, for the isotope's tabulated quadrupole moment Q (Stone, IAEA, INDC(NDS)-0833, 2021). A site's number counts its element's sites in the structure's order.", "Spin–orbit coupling is left out, which can move the gradients at and beside Te. In our tests it moved some heavy elements' by next to nothing, and Bi's in Bi₂Se₃ by over half.", "The remaining notes are on the crystal's structure and ground state.", "The gap in r²SCAN+rVV10 is typically 20 to 30% too narrow, by our tests.", "With spin–orbit coupling a gap in r²SCAN+rVV10 is usually too narrow, so it needn't be nearer the real one than the gap without."], "caution": "Some of these results are doubtful; see the notes after them.", "structure": {"cell": {"a": 19.126, "b": 4.38, "c": 8.785, "beta": 103.4}, "sites": [["Sr", "4i", 0.1659, 0, 0.5874], ["Sr", "4i", 0.1728, 0, 0.0819], ["Sr", "4i", 0.4981, 0, 0.2666], ["Te", "2a", 0, 0, 0], ["Se", "4i", 0.3329, 0, 0.6651], ["S", "2c", 0, 0, 0.5], ["S", "4i", 0.3334, 0, 0.1686]], "relaxed_in": "r²SCAN+rVV10", "starting_structure": "a calculated one from the Alexandria database"}, "values": {"sites": {"Sr1": {"Vzz_1e21_V_per_m2": 0.33, "asymmetry": 0.2, "isotope": "87Sr", "quadrupole_coupling_size_MHz": 2.43, "highest_NQR_line_MHz": 0.404}, "Sr2": {"Vzz_1e21_V_per_m2": -1.68, "asymmetry": 0.11, "isotope": "87Sr", "quadrupole_coupling_size_MHz": 12.4, "highest_NQR_line_MHz": 2.07}, "Sr3": {"Vzz_1e21_V_per_m2": 1.27, "asymmetry": 0.49, "isotope": "87Sr", "quadrupole_coupling_size_MHz": 9.36, "highest_NQR_line_MHz": 1.53}, "Te": {"Vzz_1e21_V_per_m2": 2.96, "asymmetry": 0.85}, "Se": {"Vzz_1e21_V_per_m2": 2.22, "asymmetry": 0.37}, "S1": {"Vzz_1e21_V_per_m2": -1.15, "asymmetry": 0.52, "Vzz_axis": "at 48° to its shortest bond (to Sr)", "isotope": "33S", "quadrupole_coupling_size_MHz": 1.93, "highest_NQR_line_MHz": 1.01}, "S2": {"Vzz_1e21_V_per_m2": -0.98, "asymmetry": 0.09, "Vzz_axis": "at 38° to its shortest bond (to Sr)", "isotope": "33S", "quadrupole_coupling_size_MHz": 1.64, "highest_NQR_line_MHz": 0.82}}}, "ground_state": {"method": "r²SCAN+rVV10", "program": "dft", "energy_above_hull_meV_per_atom": 27, "magnetic_order": "none"}, "notes_on_the_results": {"notes": ["By Löwdin's projections, S1's p orbital along the axis of Vzz holds 1.63 electrons, and the two across it 1.61 each on average; S2's p orbital along the axis of Vzz holds 1.63 electrons, and the two across it 1.62 each on average. These counts move charge from anions to cations, so they compare only between sites with like neighbours, and to about 0.03 electron. In our tests an imbalance of under 0.2 electron followed the gradient poorly.", "Where the asymmetry is near 1, Vzz's sign and axis say little."]}, "run_times": {"this_property": ["r²SCAN+rVV10 single point with electric field gradients (12 atoms, 120 k-points): 12 s on 16 vCPUs (AMD EPYC).", "r²SCAN+rVV10 single point (12 atoms, 120 k-points): 13 s on 16 vCPUs (AMD EPYC).", "Together these used 6.7 vCPU-minutes."]}}